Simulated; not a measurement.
{"formula": "Y4Fe3Al16", "space_group": "P4/mmm", "property": "magnetic moments under pressure", "method": {"name": "r²SCAN, from cells of slightly less and more volume with the shape and atoms relaxed, at 0 K", "program": "dft", "known_error": "In our tests of r²SCAN on three strongly magnetic metals, the net moment's fall with pressure was within 12% of the measured one in two of them, but three times too small in YFe₂, and in 29 crystals whose d ln m/d ln V was 1 or more, another meta-GGA found no magnetic order in half, and typically differed by a factor of two in the rest."}, "notes": ["The remaining notes are on the crystal's structure and ground state.", "r²SCAN puts the magnetic metals Cr, Fe and Co too low in energy beside many of their compounds, so one that has been made can seem unstable, most of all where that element is among its competing phases.", "r²SCAN can give a metal moments that are too large, or that the real one lacks, and can choose the wrong order."], "structure": {"cell": {"a": 6.045, "c": 11.198}, "sites": [["Y", "4i", 0, 0.5, 0.1902], ["Fe", "1a", 0, 0, 0], ["Fe", "2e", 0, 0.5, 0.5], ["Al", "2g", 0, 0, 0.2154], ["Al", "2h", 0.5, 0.5, 0.1943], ["Al", "4j", 0.2789, 0.2789, 0], ["Al", "8r", 0.2497, 0.2497, 0.384]], "relaxed_in": "r²SCAN", "starting_structure": "a calculated one from the Alexandria database"}, "values": {"log_moment_slope_with_log_volume": 1.76, "hydrostatic_bulk_modulus_GPa": 87.9}, "ground_state": {"method": "r²SCAN", "program": "dft", "energy_above_hull_meV_per_atom": 44, "magnetic_order": "antiferromagnetic"}, "notes_on_the_results": {"notes": ["With 2% less and more volume (steps of 0.02 in ln V), and the shape and atoms relaxed, in the same magnetic order, the pressure changes by +1.83 and −1.69 GPa, which is a bulk modulus of 87.9 GPa. Each 1% of volume changes a by 0.34% and c by 0.32%.", "The integral of the spin density's size, which is 0.33 μB per atom, changes by −3.57% when squeezed and by +3.45% when stretched, so d ln m/d ln V is 1.76."]}, "run_times": {"this_property": ["r²SCAN relaxation in a fixed cell, 5 runs (46 atoms, 128 k-points, spin-polarised): from 57 s (1 step) to 2.0 min (3 steps) on 16 vCPUs (AMD EPYC), summing to 7.3 min."]}}